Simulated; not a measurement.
{"formula": "CaCoPdSi2", "space_group": "I-4m2", "property": "electric field gradients and quadrupole couplings", "method": {"name": "r²SCAN", "program": "our DFT code", "known_error": "In our tests on 74 crystals, none a known magnet or with a U, 83 quadrupole couplings lay typically 10% from the measured ones, but small ones can be far off, and in four salts with nearly degenerate d orbitals Fe's Mössbauer splittings were mostly 1.6 to 3 times too large."}, "notes": ["The gradients are for atoms at rest. Vzz is the tensor's principal value of largest size. A coupling is the size of eQVzz/h, for the isotope's tabulated quadrupole moment Q (Stone, IAEA, INDC(NDS)-0833, 2021).", "The gradient at Pd is what is left of large parts that cancel. In our repeats of gradients over 0.3 × 10²¹ V/m² that passed our other checks, our DFT code's and VASP's sizes differed by over a quarter at 3 of 36 sites of Pd and 12 of 55 of Pt.", "The gradients are those of the magnetic state, whose order, uneven filling of the orbitals or slight distortion can give a site a gradient or an asymmetry that the structure's symmetry forbids. Where it makes a site's atoms differ, the largest is given. An NQR line leaves out the hyperfine field of that order, which would split it.", "The remaining notes are on the crystal's structure and ground state.", "r²SCAN puts the magnetic metals Cr, Fe and Co too low in energy beside many of their compounds, so one that has been made can seem unstable, most of all where that element is among its competing phases.", "r²SCAN can give a metal moments that are too large, or that the real one lacks, and can choose the wrong order."], "caution": "Some of these results are doubtful; see the notes after them.", "structure": {"cell": {"a": 4.059, "c": 9.884}, "sites": [["Ca", "2a", 0, 0, 0], ["Co", "2c", 0, 0.5, 0.25], ["Pd", "2d", 0, 0.5, 0.75], ["Si", "4e", 0, 0, 0.3746]], "relaxed_in": "r²SCAN", "starting_structure": "a calculated one from the Open Quantum Materials Database"}, "values": {"sites": {"Ca": {"Vzz_1e21_V_per_m2": -0.86, "asymmetry": 0.03, "isotope": "43Ca", "quadrupole_coupling_size_MHz": 0.846, "highest_NQR_line_MHz": 0.181}, "Co": {"Vzz_1e21_V_per_m2": -1.52, "asymmetry": 0.01, "Vzz_axis": "along c", "isotope": "59Co", "quadrupole_coupling_size_MHz": 15.4, "highest_NQR_line_MHz": 3.3}, "Pd": {"Vzz_1e21_V_per_m2": 1.69, "asymmetry": 0.02, "isotope": "105Pd", "quadrupole_coupling_size_MHz": 27.0, "highest_NQR_line_MHz": 8.11}, "Si": {"Vzz_1e21_V_per_m2": 1.57, "asymmetry": 0.35}}}, "ground_state": {"method": "r²SCAN", "program": "our DFT code", "energy_above_hull_meV_per_atom": 46, "magnetic_order": "antiferromagnetic"}, "notes_on_the_results": {"notes": ["By Löwdin's projections, Co's d orbitals hold 7.90 electrons, and dxy + dx²−y² − (dxz + dyz)/2 − dz² is −0.10, with z along the axis of Vzz. These counts move charge from anions to cations, so they compare only between sites with like neighbours, and to about 0.03 electron. A positive imbalance makes Vzz more positive, but uneven p orbitals, which aren't counted, often outweigh it.", "At Ca, Pd and Si, a coarser mesh of k-points may change the gradient by up to a quarter, or by 0.04 × 10²¹ V/m² where it is small."]}, "run_times": {"this_property": ["Our DFT code, r²SCAN single point with electric field gradients, 2 runs (10 atoms, spin-polarised): 82 s (11×11×11 k-mesh) and 2.8 min (2,400 k-points) on 16 vCPUs (AMD EPYC).", "Our DFT code, r²SCAN single point (10 atoms, 576 k-points, spin-polarised): 63 s on 16 vCPUs (AMD EPYC).", "Together these used 83 vCPU-minutes."]}}